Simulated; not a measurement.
{"formula": "Ni2FeRhO6", "space_group": "R3", "property": "relaxed structure and formation energy", "method": {"name": "r²SCAN+U (U = 2.4 eV on Ni and 2.5 eV on Fe)", "program": "dft", "known_error": "On oxides and halides with a U in our tests, it missed measured formation enthalpies by 0.03 eV per atom and volumes by 1% on average. Its competing phases and elements may have used any of our builds. Put on one zero, their energies agreed within 0.13 meV per atom in nine of ten, but about one magnetic run in fifty ended in another state."}, "notes": ["A learned potential took the relaxation's first steps, and DFT finished it. No distortion of lower symmetry was looked for, except any that an order of spins or orbitals brings, so the crystal may be unstable against one.", "The hull is built from a list of measured and predicted phases of these elements, in the same method. Most of those were relaxed by a learned potential and then loosely by DFT, which in a few left the potential's cell as it was.", "The energies of the metals with a U, and of O₂, F₂ and Cl₂, each have a shift that is fitted to measured formation enthalpies.", "A label such as Ni1 counts that element's sites, in the structure's order.", "The formation energy is relative to Ni's fitted energy, Fe's fitted energy, fcc Rh and O₂'s fitted energy.", "Our list of phases has no other structure of this formula, so none was compared.", "The calculation leaves out spin–orbit coupling, which is strong on Rh, and can change or remove the moments, and with them the order and any gap.", "r²SCAN+U can choose the wrong magnetic order, or give one to a crystal that really has none."], "caution": "Some of these results are doubtful; see the notes after them.", "structure": {"cell": {"a": 5.031, "c": 13.607}, "sites": [["Ni", "3a", 0, 0, 0], ["Ni", "3a", 0, 0, 0.4944], ["Fe", "3a", 0, 0, 0.203], ["Rh", "3a", 0, 0, 0.6938], ["O", "9b", 0.0314, 0.6698, 0.2649], ["O", "9b", 0.0316, 0.3543, 0.7637]], "relaxed_in": "r²SCAN+U (U = 2.4 eV on Ni and 2.5 eV on Fe)", "before_relaxation": {"source": "a calculated one from the Alexandria database", "space_group": "R3", "cell": {"a": 5.103, "c": 13.755}, "sites": [["Ni", "3a", 0, 0, 0], ["Ni", "3a", 0, 0, 0.4954], ["Fe", "3a", 0, 0, 0.2032], ["Rh", "3a", 0, 0, 0.6955], ["O", "9b", 0.0332, 0.6735, 0.267], ["O", "9b", 0.0337, 0.3528, 0.7663]]}}, "values": {"formation_energy_eV_per_atom": -1.182, "energy_above_hull_meV_per_atom": 68, "band_gap_eV": 0.0, "states_at_fermi_level_per_eV_per_atom": 0.21, "unenhanced_sommerfeld_coefficient_mJ_per_K2_per_mol_of_atoms": 0.49, "density_g_per_cm3": 6.21, "volume_Å3_per_atom": 9.94, "magnetic_order": "ferrimagnetic", "kind_of_order_is_decided_in_this_method": true, "net_moment_μB_per_formula_unit": 7.0, "dimensions_of_bonding": 3, "is_polar": true, "nearest_neighbours_Å": {"Fe–O": 1.94, "Rh–O": 1.96, "Ni–O": 1.99}, "neighbours": {"Ni1": "6 O (3 at 2.00 and 3 at 2.03 Å) [NiO₆ octahedron, angles 82 to 100°]", "Ni2": "6 O (3 at 1.99 and 3 at 2.08 Å) [NiO₆ octahedron, angles 79 to 102°]", "Fe": "6 O (3 at 1.94 and 3 at 2.11 Å) [FeO₆ octahedron, angles 79 to 103°]", "Rh": "6 O (3 at 1.96 and 3 at 2.01 Å) [RhO₆ octahedron, angles 82 to 98°]", "O1": "1 Fe at 1.94 Å, 2 Ni at 2.00 and 2.08 Å and 1 Rh at 2.01 Å", "O2": "1 Rh at 1.96 Å, 2 Ni at 1.99 and 2.03 Å and 1 Fe at 2.11 Å"}, "shortest_distances_of_other_pairs_Å": {"Ni–Rh": 2.71, "Ni–Fe": 2.76, "Fe–Rh": 3.61, "Ni–Ni": 3.64}, "lowest_mixture_of_other_formulas": [{"formula": "NiFe2O4", "space_group": "Imma", "share_of_atoms": 0.35, "formation_energy_eV_per_atom": -1.598, "structure_is_from": "the Materials Project"}, {"formula": "Ni7O8", "space_group": "Fm-3m", "share_of_atoms": 0.321, "formation_energy_eV_per_atom": -1.166, "structure_is_from": "our own calculations"}, {"formula": "RhO2", "space_group": "P4_2/mnm", "share_of_atoms": 0.3, "formation_energy_eV_per_atom": -1.055, "structure_is_from": "the Materials Project"}, {"formula": "O2", "share_of_atoms": 0.029}], "energy_above_that_mixture_meV_per_atom": 68}, "notes_on_the_results": {"notes": ["The states at the Fermi level are averaged over about 0.1 eV. Its bands overlap so little that this average may be what gives it most of them, so they and the Sommerfeld coefficient are only rough.", "Through its 6 O, Ni1 shares a face with 1 Fe, edges with 3 Rh, and corners with 6 Ni (Ni–O–Ni 130 to 132°) and 3 Fe. Through its 6 O, Ni2 shares a face with 1 Rh, edges with 3 Fe, and corners with 6 Ni (Ni–O–Ni 130 to 132°) and 3 Rh. Through its 6 O, Fe shares a face with 1 Ni, edges with 3 Ni, and corners with 3 Ni and 6 Rh. Through its 6 O, Rh shares a face with 1 Ni, edges with 3 Ni, and corners with 3 Ni and 6 Fe.", "The Fe ions lie on a symmetry axis and, by a rough count from the net moment, may have their d level partly filled, and no run started from a Jahn–Teller distortion that alternates from ion to ion. So r²SCAN+U could have missed a gap that needs such a distortion, or an order of the orbitals or charges.", "Occupations of the d shells' natural orbitals, out of 1 for each spin, with U = 2.5 eV on Fe and 2.4 eV on Ni: Ni1, majority 1.00 × 3, 0.95 × 2 and minority 0.99 × 3, 0.18 × 2; Ni2, majority 0.99 × 3, 0.95 × 2 and minority 0.99 × 3, 0.18 × 2; Fe, majority 1.00 × 3, 0.98 × 2 and minority 0.28 × 2, 0.09 × 3.", "The electrons with a U may settle in several states, and this is the lowest that a search found in this cell.", "It has no gap, as the valence and conduction bands overlap, by at least 0.06 eV.", "The crystal comes out as a metal with its U, which suits insulators: a U favours moments, and an order of charges or orbitals that would open a gap can be missed."]}, "run_times": {"relaxation_and_ground_state": ["The learned potential PET-OMat, first guess at the structure, which DFT may not use (10 atoms): 11 s on 4 vCPUs (AMD EPYC).", "r²SCAN+U single point, 4 runs (10 atoms, spin-polarised): from 27 s (98 k-points) to 3.8 min (6×6×6 k-mesh, light settings) on 4 vCPUs (AMD EPYC), summing to 7.2 min.", "r²SCAN+U single point, 9 runs (spin-polarised, light settings): from 16 s to 2.5 min (both of those: 20 atoms, 108 k-points) on 16 vCPUs (AMD EPYC), summing to 7.9 min.", "r²SCAN+U search for the lowest filling of the orbitals, 2 runs (10 atoms, 3×3×3 k-mesh, spin-polarised, light settings): 10 to 19 s each on 4 vCPUs (AMD EPYC).", "r²SCAN+U single point, 10 runs (10 atoms): from 9 s (4×4×4 k-mesh, spin-polarised, light settings) to 20 s (256 k-points, spin-polarised, light settings) on 4 vCPUs (AMD EPYC), summing to 2.3 min.", "r²SCAN+U single point, 17 runs (spin-polarised): from 9 s to 25 s (both of those: 20 atoms, 108 k-points, light settings) on 16 vCPUs (AMD EPYC), summing to 5.4 min.", "r²SCAN+U relaxation, 4 runs (spin-polarised): from 22 s (10 atoms, 432 k-points, 6 steps) to 3.4 min (40 atoms, 96 k-points, 7 steps) on 16 vCPUs (AMD EPYC), summing to 4.7 min.", "r²SCAN+U single point with band energies, 5 runs (10 atoms, 10×10×10 k-mesh, spin-polarised): from 20 s (bands at 30 k-points) to 55 s (bands at 673 k-points) on 16 vCPUs (AMD EPYC), summing to 3.0 min.", "Together these used 6.3 vCPU-hours."]}}